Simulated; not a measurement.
{"formula": "BaCr2As2", "space_group": "I4/mmm", "property": "magnetic ground state among collinear orders", "method": {"name": "r²SCAN", "program": "dft", "known_error": "On metals of V to Ni other than oxides and halides in our tests, it told rightly whether a magnet has a net moment or is an antiferromagnet in 82 of 96, made strong magnets' net moments 14% too large on average, and gave moments to 13 of 22 that have no magnetic order."}, "notes": ["The moments are spins alone, and a site's is that within a sphere whose radius is about 0.4 of its atom's shortest bond.", "r²SCAN can give a metal moments that are too large, or that the real one lacks, and can choose the wrong order.", "r²SCAN's large moments on Cr made several metals' volumes over 5% too large in our tests."], "caution": "Some of these results are doubtful; see the notes after them.", "structure": {"cell": {"a": 4.176, "c": 12.955}, "sites": [["Ba", "2a", 0, 0, 0], ["Cr", "4d", 0, 0.5, 0.25], ["As", "4e", 0, 0, 0.3596]], "relaxed_in": "r²SCAN", "starting_structure": "a calculated one from the Materials Project"}, "values": {"magnetic_order": "antiferromagnetic", "kind_of_order_is_decided_in_this_method": true, "net_moment_μB_per_formula_unit": 0.0, "site_moments_μB": {"Cr": [3.17, -3.17]}, "list_of_orders": [{"order": "the ground state's order (spins opposed in all of the Cr–Cr pairs at 3.05 Å and none at 6.46 Å)", "energy_meV_per_magnetic_atom": -94}, {"order": "spins opposed in all of the Cr–Cr pairs at 3.05 Å and half at 6.46 Å", "energy_meV_per_magnetic_atom": -83}, {"order": "spins opposed in all of the Cr–Cr pairs at 3.05 Å and all at 6.46 Å", "energy_meV_per_magnetic_atom": -69}, {"order": "parallel spins", "energy_meV_per_magnetic_atom": 0}]}, "measured": ["The measured magnetic order is antiferromagnetic, in a G-type pattern, at 2 K, by neutron diffraction, on a powder (Filsinger et al., arXiv:1701.03127, 2017).", "The measured ordered moment of its Cr atoms is 1.88 μB, at 2 K, by neutron diffraction, on a powder (Filsinger et al., arXiv:1701.03127, 2017).", "A real order can be non-collinear, or repeat over a longer distance than any of the few arrangements that are calculated.", "An ordered moment that is measured by neutrons includes the orbital part, and in an antiferromagnet is lowered by zero-point fluctuations of the spins, while a calculated one is the spin within a sphere."], "ground_state": {"method": "r²SCAN", "program": "dft", "energy_above_hull_meV_per_atom": 0}, "notes_on_the_results": {"notes": ["By their coarse meshes of k-points, the list's energies can be several meV off.", "Spins are opposed in all of the Cr–Cr pairs at 2.95 Å and in none at 4.18 Å. The spins form alternating (100) layers, 2.1 Å apart.", "This is the lowest state found from eight collinear starts. The list's distances and energies, per Cr, are from rougher runs with fewer k-points, on the structure relaxed from parallel spins. With the two compared states relaxed and with the full k-points, this state lies 134 meV per Cr below parallel spins. The list leaves out further states, from +17.5 up."]}}